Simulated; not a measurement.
{"formula": "C16H12FeN6S4", "space_group": "P2_1/c", "property": "Bader charges", "method": {"name": "r²SCAN+rVV10, with Bader's analysis of the density", "program": "our DFT code", "known_error": "In our tests on over 100 crystals, our DFT code's and VASP's mean charges of an element differed by 0.01 e in the median, and by about 0.3 e at most, in perchlorates, where our DFT code's match a calculation with all the electrons."}, "notes": ["Sites are numbered by element in the order of the structure's list, and are given only where an element's atoms differ by 0.05 e or more.", "A Bader charge is not an oxidation state: in a salt it's usually smaller, and in an alloy it also counts how the atoms share the space.", "Our own script averages the atoms' charges, and gives any maximum of the density on a bond between two like atoms of a non-metal or metalloid to those atoms.", "Electrons between the atoms, as in an electride, count as an atom's unless the density has a maximum there.", "The remaining notes are on the crystal's structure and ground state.", "Without a U, r²SCAN+rVV10 can turn an insulating salt or complex with moments into a metal.", "r²SCAN+rVV10 can give a metal moments that are too large, or that the real one lacks, and can choose the wrong order."], "caution": "The crystal's structure or ground state is in some doubt; see the notes after the results.", "structure": {"cell": {"a": 5.685, "b": 11.317, "c": 14.687, "beta": 94.76}, "sites": [["Fe", "2a", 0, 0, 0], ["C", "4e", 0.0476, 0.0221, 0.5404], ["C", "4e", 0.0761, 0.6605, 0.6807], ["C", "4e", 0.2571, 0.5219, 0.0909], ["C", "4e", 0.3274, 0.0293, 0.6762], ["C", "4e", 0.396, 0.6153, 0.061], ["C", "4e", 0.41, 0.153, 0.3852], ["C", "4e", 0.4776, 0.6227, 0.4451], ["C", "4e", 0.4795, 0.0127, 0.2719], ["N", "4e", 0.0285, 0.5942, 0.6201], ["N", "4e", 0.2883, 0.5897, 0.4588], ["N", "4e", 0.3516, 0.1015, 0.3037], ["H", "4e", 0.0369, 0.5955, 0.9276], ["H", "4e", 0.2094, 0.1342, 0.2639], ["H", "4e", 0.2271, 0.1018, 0.7015], ["H", "4e", 0.354, 0.6593, -0.0037], ["H", "4e", 0.2965, 0.2237, 0.405], ["H", "4e", 0.421, 0.5204, 0.7049], ["S", "4e", 0.1429, 0.7485, 0.766], ["S", "4e", 0.2599, 0.1689, 0.0752]], "relaxed_in": "r²SCAN+rVV10", "starting_structure": "a measured one from the Crystallography Open Database"}, "values": {"mean_charges_e": {"Fe": 1.57, "C": 0.25, "N": -1.41, "H": 0.18, "S": 0.18}, "charges_of_unlike_sites_e": {"C1": -0.03, "C2": 0.5, "C3": 0.01, "C4": 0.03, "C5": 0.02, "C6": 0.46, "C7": 0.54, "C8": 0.48, "N1": -1.45, "N2": -1.42, "N3": -1.35, "H1": 0.07, "H2": 0.49, "H3": 0.11, "H4": 0.1, "H5": 0.14, "H6": 0.14}, "mean_basin_volumes_Å3": {"Fe": 9.4, "C": 10.7, "N": 17.5, "H": 5.4, "S": 28.6}}, "ground_state": {"method": "r²SCAN+rVV10", "program": "our DFT code", "energy_above_hull_meV_per_atom": 243, "magnetic_order": "ferromagnetic", "kind_of_order_is_decided_in_this_method": false}, "notes_on_the_results": {"notes": ["The remaining notes are on the crystal's structure and ground state.", "The magnetic order is undecided, since the lowest states are too close to rank with confidence.", "The ground state's Fermi level lies about 0.4 eV above a gap of about 0.8 eV, with 2 electrons between them for every 78 atoms, and about 1.0 eV below a gap of about 0.6 eV, with 8 holes between them for every 78 atoms."]}, "run_times": {"this_property": ["Our DFT code, r²SCAN+rVV10 single point with Bader charges (78 atoms, 108 k-points, spin-polarised): 6.0 min on 16 vCPUs (AMD EPYC)."]}}